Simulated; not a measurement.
{"series": "Ions by the loss of X from Si(nPr)X2, in the gas", "what_changes": "the ligand X", "about": "These values are gathered from the members' own records, and the series may have further members that aren't given here. A pair of members is compared in the methods that have both. The methods disagree on it if two put it in opposite orders, each by more than any stated margin, and it's otherwise too close to tell if one is within that margin. Signs are counted likewise. A percentage is null where the mean size is within the margin. Agreement between methods doesn't show that they're right.", "quantities": [{"quantity": "the threshold at 0 K of dissociative attachment, with the electron on what is lost, in eV", "methods_and_checks": ["A threshold is the least energy that an electron has to bring for the parts at rest, with no barrier or resonance calculated, and a negative one means that the step gives out energy. Single points in PySCF, in a triple-zeta basis with diffuse functions (quadruple zeta for CCSD(T)), on ωB97X-D3(BJ) structures, with a shared spin–orbit shift and, unless the value is vertical, zero-point energy. A member may never have been made. Each ion has the lowest form that any start reached. Other isomers weren't searched for, and may lie lower. Thresholds of attachment aren't checked against measurements."], "members": [{"member": "e⁻ + SiH2(nPr) → SiH(nPr) + H⁻ (X = H)", "ωB97M-V": 1.96, "PBE0-D3(BJ)": 2.35, "r²SCAN-D4": 2.43, "B2GP-PLYP-D3(BJ)": 2.35, "CCSD(T)": 2.13}, {"member": "e⁻ + SiMe2(nPr) → SiMe(nPr) + CH3⁻ (X = Me)", "ωB97M-V": 2.51, "PBE0-D3(BJ)": 2.88, "r²SCAN-D4": 2.91, "B2GP-PLYP-D3(BJ)": 2.72, "CCSD(T)": 2.58}, {"member": "e⁻ + Si(nPr)F2 → Si(nPr)F + F⁻ (X = F)", "ωB97M-V": 1.7, "PBE0-D3(BJ)": 2.0, "r²SCAN-D4": 2.19, "B2GP-PLYP-D3(BJ)": 1.86, "CCSD(T)": 1.83}, {"member": "e⁻ + Si(nPr)Cl2 → Si(nPr)Cl + Cl⁻ (X = Cl)", "ωB97M-V": -0.3, "PBE0-D3(BJ)": 0.05, "r²SCAN-D4": 0.15, "B2GP-PLYP-D3(BJ)": -0.1, "CCSD(T)": -0.18}, {"member": "e⁻ + Si(nPr)(OMe)2 → Si(nPr)(OMe) + OCH3⁻ (X = OMe, methoxo)", "ωB97M-V": 1.72, "PBE0-D3(BJ)": 1.95, "r²SCAN-D4": 2.05, "B2GP-PLYP-D3(BJ)": 1.91, "CCSD(T)": 1.84}], "agreement": {"margin": 0.05, "all methods": {"on_each_member's_sign": {"agree": 4, "disagree": 1}, "on_each_pair's_order": {"agree": 9, "disagree": 0, "too_close_to_tell": 1}}, "PBE0-D3(BJ) against ωB97M-V": {"on_each_member's_sign": {"agree": 4, "disagree": 0, "too_close_to_tell": 1}, "on_each_pair's_order": {"agree": 9, "disagree": 0, "too_close_to_tell": 1}, "mean_difference": 0.328, "mean_absolute_difference_as_percent_of_the_mean_size": 20.0, "mean_absolute_difference_in_changes_between_members_as_percent_of_their_mean_size": 6.6}, "r²SCAN-D4 against ωB97M-V": {"on_each_member's_sign": {"agree": 4, "disagree": 1}, "on_each_pair's_order": {"agree": 9, "disagree": 0, "too_close_to_tell": 1}, "mean_difference": 0.428, "mean_absolute_difference_as_percent_of_the_mean_size": 26.1, "mean_absolute_difference_in_changes_between_members_as_percent_of_their_mean_size": 6.6}, "B2GP-PLYP-D3(BJ) against ωB97M-V": {"on_each_member's_sign": {"agree": 5, "disagree": 0}, "on_each_pair's_order": {"agree": 9, "disagree": 0, "too_close_to_tell": 1}, "mean_difference": 0.23, "mean_absolute_difference_as_percent_of_the_mean_size": 14.0, "mean_absolute_difference_in_changes_between_members_as_percent_of_their_mean_size": 8.2}, "CCSD(T) against ωB97M-V": {"on_each_member's_sign": {"agree": 5, "disagree": 0}, "on_each_pair's_order": {"agree": 9, "disagree": 0, "too_close_to_tell": 1}, "mean_difference": 0.122, "mean_absolute_difference_as_percent_of_the_mean_size": 7.4, "mean_absolute_difference_in_changes_between_members_as_percent_of_their_mean_size": 3.6}}}, {"quantity": "the threshold at 0 K of dissociative ionisation, in eV", "methods_and_checks": ["A threshold is the least energy that an electron has to bring for the parts at rest, with no barrier or resonance calculated, and a negative one means that the step gives out energy. Single points in PySCF, in a triple-zeta basis with diffuse functions (quadruple zeta for CCSD(T)), on ωB97X-D3(BJ) structures, with a shared spin–orbit shift and, unless the value is vertical, zero-point energy. A member may never have been made. Each ion has the lowest form that any start reached. Other isomers weren't searched for, and may lie lower. The check that follows covers only the members that are marked as within it. On 16 measured thresholds of dissociative ionisation (of halomethanes, three hydrides and three carbonyls), ωB97M-V is off by a mean of 0.25 eV (2.1%), which passes the limit of 3% that was set beforehand, as do its trends."], "members": [{"member": "e⁻ + SiH2(nPr) → SiH(nPr)⁺ + H + 2 e⁻ (X = H)", "ωB97M-V": 10.6, "PBE0-D3(BJ)": 10.57, "r²SCAN-D4": 10.67, "B2GP-PLYP-D3(BJ)": 10.64, "CCSD(T)": 10.81}, {"member": "e⁻ + SiMe2(nPr) → SiMe(nPr)⁺ + CH3 + 2 e⁻ (X = Me)", "ωB97M-V": 10.04, "PBE0-D3(BJ)": 10.04, "r²SCAN-D4": 9.95, "B2GP-PLYP-D3(BJ)": 10.06, "CCSD(T)": 10.21}, {"member": "e⁻ + Si(nPr)F2 → Si(nPr)F⁺ + F + 2 e⁻ (X = F)", "ωB97M-V": 13.33, "PBE0-D3(BJ)": 13.29, "r²SCAN-D4": 13.44, "B2GP-PLYP-D3(BJ)": 13.44, "CCSD(T)": 13.57}, {"member": "e⁻ + Si(nPr)Cl2 → Si(nPr)Cl⁺ + Cl + 2 e⁻ (X = Cl)", "ωB97M-V": 11.47, "PBE0-D3(BJ)": 11.52, "r²SCAN-D4": 11.58, "B2GP-PLYP-D3(BJ)": 11.51, "CCSD(T)": 11.61}, {"member": "e⁻ + Si(nPr)(OMe)2 → Si(nPr)(OMe)⁺ + OCH3 + 2 e⁻ (X = OMe, methoxo)", "ωB97M-V": 10.83, "PBE0-D3(BJ)": 10.77, "r²SCAN-D4": 10.79, "B2GP-PLYP-D3(BJ)": 10.95, "CCSD(T)": 11.11}], "agreement": {"margin": 0.05, "all methods": {"on_each_member's_sign": {"agree": 5, "disagree": 0}, "on_each_pair's_order": {"agree": 10, "disagree": 0}}, "PBE0-D3(BJ) against ωB97M-V": {"on_each_member's_sign": {"agree": 5, "disagree": 0}, "on_each_pair's_order": {"agree": 10, "disagree": 0}, "mean_difference": -0.016, "mean_absolute_difference_as_percent_of_the_mean_size": 0.3, "mean_absolute_difference_in_changes_between_members_as_percent_of_their_mean_size": 3.5}, "r²SCAN-D4 against ωB97M-V": {"on_each_member's_sign": {"agree": 5, "disagree": 0}, "on_each_pair's_order": {"agree": 10, "disagree": 0}, "mean_difference": 0.032, "mean_absolute_difference_as_percent_of_the_mean_size": 0.7, "mean_absolute_difference_in_changes_between_members_as_percent_of_their_mean_size": 7.4}, "B2GP-PLYP-D3(BJ) against ωB97M-V": {"on_each_member's_sign": {"agree": 5, "disagree": 0}, "on_each_pair's_order": {"agree": 10, "disagree": 0}, "mean_difference": 0.066, "mean_absolute_difference_as_percent_of_the_mean_size": 0.6, "mean_absolute_difference_in_changes_between_members_as_percent_of_their_mean_size": 3.6}, "CCSD(T) against ωB97M-V": {"on_each_member's_sign": {"agree": 5, "disagree": 0}, "on_each_pair's_order": {"agree": 10, "disagree": 0}, "mean_difference": 0.208, "mean_absolute_difference_as_percent_of_the_mean_size": 1.8, "mean_absolute_difference_in_changes_between_members_as_percent_of_their_mean_size": 4.7}}}, {"quantity": "the threshold at 0 K of dissociative attachment, with the electron on what remains, in eV", "methods_and_checks": ["A threshold is the least energy that an electron has to bring for the parts at rest, with no barrier or resonance calculated, and a negative one means that the step gives out energy. Single points in PySCF, in a triple-zeta basis with diffuse functions (quadruple zeta for CCSD(T)), on ωB97X-D3(BJ) structures, with a shared spin–orbit shift and, unless the value is vertical, zero-point energy. A member may never have been made. Each ion has the lowest form that any start reached. Other isomers weren't searched for, and may lie lower. Thresholds of attachment aren't checked against measurements."], "members": [{"member": "e⁻ + SiH2(nPr) → SiH(nPr)⁻ + H (X = H)", "ωB97M-V": 2.08, "PBE0-D3(BJ)": 2.05, "r²SCAN-D4": 2.1, "B2GP-PLYP-D3(BJ)": 2.15, "CCSD(T)": 2.08}, {"member": "e⁻ + SiMe2(nPr) → SiMe(nPr)⁻ + CH3 (X = Me)", "ωB97M-V": 2.19, "PBE0-D3(BJ)": 2.22, "r²SCAN-D4": 2.07, "B2GP-PLYP-D3(BJ)": 2.21, "CCSD(T)": 2.12}, {"member": "e⁻ + Si(nPr)F2 → Si(nPr)F⁻ + F (X = F)", "ωB97M-V": 4.66, "PBE0-D3(BJ)": 4.62, "r²SCAN-D4": 4.78, "B2GP-PLYP-D3(BJ)": 4.77, "CCSD(T)": 4.71}, {"member": "e⁻ + Si(nPr)Cl2 → Si(nPr)Cl⁻ + Cl (X = Cl)", "ωB97M-V": 2.47, "PBE0-D3(BJ)": 2.54, "r²SCAN-D4": 2.59, "B2GP-PLYP-D3(BJ)": 2.5, "CCSD(T)": 2.41}, {"member": "e⁻ + Si(nPr)(OMe)2 → Si(nPr)(OMe)⁻ + OCH3 (X = OMe, methoxo)", "ωB97M-V": 3.12, "PBE0-D3(BJ)": 3.03, "r²SCAN-D4": 3.05, "B2GP-PLYP-D3(BJ)": 3.29, "CCSD(T)": 3.21}], "agreement": {"margin": 0.05, "all methods": {"on_each_member's_sign": {"agree": 5, "disagree": 0}, "on_each_pair's_order": {"agree": 9, "disagree": 0, "too_close_to_tell": 1}}, "PBE0-D3(BJ) against ωB97M-V": {"on_each_member's_sign": {"agree": 5, "disagree": 0}, "on_each_pair's_order": {"agree": 10, "disagree": 0}, "mean_difference": -0.012, "mean_absolute_difference_as_percent_of_the_mean_size": 1.8, "mean_absolute_difference_in_changes_between_members_as_percent_of_their_mean_size": 6.4}, "r²SCAN-D4 against ωB97M-V": {"on_each_member's_sign": {"agree": 5, "disagree": 0}, "on_each_pair's_order": {"agree": 9, "disagree": 0, "too_close_to_tell": 1}, "mean_difference": 0.014, "mean_absolute_difference_as_percent_of_the_mean_size": 3.1, "mean_absolute_difference_in_changes_between_members_as_percent_of_their_mean_size": 11.0}, "B2GP-PLYP-D3(BJ) against ωB97M-V": {"on_each_member's_sign": {"agree": 5, "disagree": 0}, "on_each_pair's_order": {"agree": 10, "disagree": 0}, "mean_difference": 0.08, "mean_absolute_difference_as_percent_of_the_mean_size": 2.8, "mean_absolute_difference_in_changes_between_members_as_percent_of_their_mean_size": 6.2}, "CCSD(T) against ωB97M-V": {"on_each_member's_sign": {"agree": 5, "disagree": 0}, "on_each_pair's_order": {"agree": 9, "disagree": 0, "too_close_to_tell": 1}, "mean_difference": 0.002, "mean_absolute_difference_as_percent_of_the_mean_size": 1.9, "mean_absolute_difference_in_changes_between_members_as_percent_of_their_mean_size": 7.1}}}]}